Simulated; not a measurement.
{"formula": "Fe7Ti3O15", "space_group": "Cc", "property": "band gap", "method": {"name": "HSE06, without phonons or spin–orbit coupling", "program": "dft", "known_error": "In our tests on 44 magnetic insulators of 3d metals, HSE06 missed the measured gap, mostly an edge of absorption, by 0.7 eV on average, and was usually too wide."}, "notes": ["Those differ slightly, which adds to the error of any difference between the runs, and can by itself fail a check.", "HSE06's band edges were sought on its k-mesh, at points where the ground state's bands lie at or near their edges, and where its own levels pointed to a narrower gap. So a place that symmetry doesn't fix is usually taken from those bands, and is only rough.", "Coordinates of k are in the reciprocal axes of the conventional cell.", "The remaining notes are on the crystal's structure and ground state.", "r²SCAN+U can choose the wrong magnetic order, or give one to a crystal that really has none."], "values": {"band_gap_eV": 1.33, "gap_type": "direct", "valence_top_at": "near k = (0.2, 0.39, 0.33)", "conduction_bottom_at": "near k = (0.2, 0.39, 0.33)", "least_direct_gap_eV": 1.33, "sizes_of_the_largest_moments_within_atomic_spheres_μB": {"Fe": 3.98, "O": 0.21}}, "structure": {"cell": {"a": 9.663, "b": 5.093, "c": 21.195, "beta": 94.5}, "sites": [["Fe", "4a", 0, 0.2354, 0], ["Fe", "4a", 0.0952, 0.2545, 0.4435], ["Fe", "4a", 0.1079, 0.2615, 0.3017], ["Fe", "4a", 0.1976, 0.239, 0.7427], ["Fe", "4a", 0.2008, 0.2495, 0.6005], ["Fe", "4a", 0.2974, 0.235, 0.9], ["Fe", "4a", 0.3989, 0.2498, 0.1991], ["Ti", "4a", 0.2948, 0.2453, 0.0378], ["Ti", "4a", 0.4003, 0.2661, 0.3421], ["Ti", "4a", 0.4938, 0.2408, 0.6447], ["O", "4a", 0.0228, 0.0894, 0.7856], ["O", "4a", 0.0544, 0.4365, 0.2184], ["O", "4a", 0.0769, 0.0789, 0.6596], ["O", "4a", 0.1178, 0.3978, 0.0887], ["O", "4a", 0.1567, 0.0649, 0.5212], ["O", "4a", 0.1762, 0.4047, 0.9658], ["O", "4a", 0.2223, 0.1239, 0.3827], ["O", "4a", 0.2534, 0.4472, 0.8163], ["O", "4a", 0.2822, 0.0986, 0.2624], ["O", "4a", 0.3192, 0.3729, 0.6808], ["O", "4a", 0.3496, 0.048, 0.1139], ["O", "4a", 0.3768, 0.4256, 0.5621], ["O", "4a", 0.4197, 0.1133, 0.9862], ["O", "4a", 0.4513, 0.4584, 0.4141], ["O", "4a", 0.4855, 0.0627, 0.8582]], "relaxed_in": "r²SCAN+U (U = 2.5 eV on Fe and 1.4 eV on Ti)", "starting_structure": "a calculated one from the Materials Project"}, "ground_state": {"method": "r²SCAN+U", "program": "dft", "energy_above_hull_meV_per_atom": 30, "band_gap_eV": 0.87, "magnetic_order": "antiferromagnetic"}, "notes_on_the_results": {"notes": ["The valence bands are as high at a point near k = (0.18, 0.31, −0.42), to within 0.01 eV."]}, "run_times": {"this_property": ["HSE06 single point with band energies (50 atoms, 16 k-points, bands at 7 k-points, spin-polarised): 5.9 min on 32 vCPUs (AMD EPYC).", "PBEsol+U single point, 2 runs (50 atoms, 9 k-points, spin-polarised): 66 to 96 s each on 4 vCPUs (Intel Xeon).", "PBEsol+U search for the lowest filling of the orbitals (50 atoms, 9 k-points, spin-polarised, light settings): 10 min on 4 vCPUs (Intel Xeon Platinum 8375C).", "HSE06 single point with band energies (50 atoms, 16 k-points, bands at 8 k-points, spin-polarised): 17 min on 32 vCPUs (AMD EPYC).", "Together these used 13 vCPU-hours."]}}